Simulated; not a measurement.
{"formula": "NaMgF3", "space_group": "Pnma", "property": "relaxed structure and ground state", "method": {"name": "vdW-DF2", "program": "VASP 6.6.1", "in_general": "The crystal is relaxed with density functional theory in VASP, a plane-wave PAW code, using vdW-DF2, a nonlocal van der Waals functional, with spin. DFT starts from a learned potential's guess (PET-MAD or PET-OMat) where that lies near the starting structure, and from the starting structure too where the guess goes far. A few collinear magnetic orders are tried wherever a moment survives, and the relaxation keeps the starting symmetry unless such an order lowers it. All this is at 0 K, for perfectly ordered crystals, without zero-point energy, spin–orbit coupling or a Hubbard U. VASP gives the energies, forces and stresses, and our own optimiser moves the atoms and the cell, with the stress corrected for the finite cutoff."}, "values": {"volume_Å3_per_atom": 11.75, "density_g_per_cm3": 2.95, "formation_energy_eV_per_atom": -3.58, "band_gap_eV": 6.71, "least_direct_gap_eV": 6.71, "magnetic_order": "none"}, "structure": {"cell": {"a": 5.579, "b": 7.774, "c": 5.418}, "sites": [["Na", "4c", 0.0491, 0.25, 0.4872], ["Mg", "4a", 0, 0, 0], ["F", "4c", 0.4675, 0.25, 0.5973], ["F", "8d", 0.2039, 0.5509, 0.7008]], "relaxed_in": "vdW-DF2", "starting_structure": "a measured one from the Crystallography Open Database", "before_relaxation": {"space_group": "Pnma", "cell": {"a": 5.489, "b": 7.669, "c": 5.362}, "sites": [["Na", "4c", 0.044, 0.25, 0.4906], ["Mg", "4a", 0, 0, 0], ["F", "4c", 0.4727, 0.25, 0.5863], ["F", "8d", 0.2041, 0.547, 0.703]]}}, "measured": ["Measured at 300 K: a = 5.489 Å, b = 7.669 Å and c = 5.362 Å (Mitchell et al., Physics and Chemistry of Minerals, 2007; COD 9010943). The relaxed volume is 4.1% larger. In the measured cell, the relaxed fractional coordinates put every atom within 0.07 Å of its measured place."], "notes_on_the_results": {"notes": ["Relaxed NaMgF₃: space group Pnma, 20 atoms in the primitive cell, 11.75 Å³ per atom, 2.95 g/cm³", "Neighbours: Na has 8 F at 2.30 to 2.75 Å [1 more F at 3.20 Å]. Mg has 6 F at 2.02 Å [MgF₆ octahedron]. F1 has 2 Mg at 2.02 Å (148° apart) and 2 Na at 2.30 and 2.41 Å. F2 has 2 Mg at 2.02 Å (149° apart) and 3 Na (1 at 2.33, 1 at 2.59 and 1 at 2.75 Å). The shortest Na–Mg distance is 3.18 Å, Na–Na 3.79 Å and Mg–Mg 3.89 Å.", "Formation energy: −3.580 eV per atom, from bcc Na (space group Im-3m), hcp Mg (space group P6_3/mmc) and F₂ molecules.", "Magnetism: no moments survive from a start with parallel spins.", "Band gap (vdW-DF2): 6.71 eV, direct, at Γ. The valence bands are as high at a point near k = (0, 0.33, 0), to within 0.01 eV. Here k is in the reciprocal axes of the conventional cell."]}, "run_times": {"this_calculation": ["The learned potential PET-MAD, first guess at the structure, which DFT may not use (20 atoms): 10 s on 4 vCPUs (AMD EPYC).", "VASP, vdW-DF2 single point, 2 runs (20 atoms): 47 s (24 k-points, spin-polarised, light settings) and 82 s (96 k-points) on 32 vCPUs.", "The learned potential PET-OMat, finite-difference Hessian to precondition DFT's relaxation (20 atoms): 16 s on 4 vCPUs (AMD EPYC).", "VASP, vdW-DF2 relaxation (20 atoms, 24 k-points, 3 steps): 72 s on 32 vCPUs (AMD EPYC).", "VASP, vdW-DF2 single point with band energies (20 atoms, 36 k-points, bands at 88 k-points): 2.8 min on 32 vCPUs (Intel Xeon).", "Together these used 3.3 vCPU-hours."]}}